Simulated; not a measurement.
{"molecule": "AlHF2", "what": "The cross section and rate for the ionisation of difluorohydridoaluminium by electrons, with its polarisability, in the gas", "formula": "HAlF2", "about": "Each species is calculated as one molecule in vacuum, in its lowest form found. Molecules are chosen to fill series, and some have never been made.", "series": ["The ions of MHF2, in the gas", "The ions of AlF2X, in the gas", "The ions of AlHX2, in the gas", "The ions of AlH₃₋ₙFₙ, in the gas", "The ions of AlHFₙ, in the gas"], "method": {"structure": "The lowest form found of the neutral, a singlet, from starts that the learned potential OrbMol-v2 proposed. It was relaxed in ωB97X-D3(BJ), in PySCF.", "cross_section": "The binary-encounter-Bethe (BEB) model of Kim and Rudd (Phys. Rev. A 50, 3954), a formula with no fitted constant, on the binding and kinetic energies of Hartree–Fock orbitals from PySCF 2.15.1. Those are in def2-TZVP. The level with the largest share (92%) of the orbital that ωB97X-D3(BJ)'s ion lacks is moved to ωB97M-V's vertical ionisation energy, as is any that lies above that, and the others keep Hartree–Fock's energies, which are often too deep. The rates depend strongly on those levels, so they're rougher than the peak. It's the total over all the ions that a collision gives, but leaves out excitation followed by autoionisation. Orbitals of like energies are listed together. Atoms beyond Ne have that basis uncontracted, and SBKJC core potentials, after Huo and Kim (Chem. Phys. Lett. 319, 576). Ionisation from those cores is left out.", "on_G₀W₀'s_levels": "The same sum, on ωB97X-D3(BJ)'s orbitals in that basis, with their binding energies from PySCF's G₀W₀ (density-fitted, by analytic continuation), and with no level moved. Each estimates a band of the photoelectron spectrum, without spin–orbit coupling, though beyond about 20 eV a real band often breaks up into satellites. Levels that DFT puts deeper than 40 eV only keep DFT's energies, and are marked so. A level's make-up is Löwdin's, in the free atoms' orbitals.", "dipole_and_polarisability": "ωB97M-V without its VV10 term, in PySCF, with all electrons in x2c-TZVPPall and diffuse functions. The polarisability is the electronic part alone, from the dipole in small static fields."}, "checks_against_measurements": ["On 13 measured peak cross sections of main-group molecules (etchants, CO2 and halides of Si, Ga, Ge and Sn), BEB on Hartree–Fock's levels is off by a mean of 1.54 Å² (20.6%), and it misses the limits that were set beforehand (20% in values, 50% in their differences, and 85% of those with the right sign). Its mean signed error is -9.8%, and its largest is 3.71 Å². Its differences between related molecules are 38% off, and 10 of the 11 that are clearly not zero have the right sign. On those 13, BEB on G₀W₀'s levels is off by 22.7%, and misses the limits too. On 7 more (alcohols, oxides of nitrogen and C2H2), which are too few to judge, the two are off by 12.5% and 20.6%, or 16.1% and 19.5% with a rough value for SiMe4.", "The rates, and the cross sections away from the peak, aren't checked.", "On 240 measured photoelectron bands up to 20 eV, of 50 small closed-shell molecules with no metal (matched in order), G₀W₀ is off by a mean of 0.24 eV (1.6%) and at most 1.0 eV, which passes the limit of 3% that was set beforehand. On 58 measured first bands of closed shells, many with heavy atoms, G₀W₀ is off by a mean of 0.15 eV (1.3%) and at most 0.5 eV, which passes the limit of 3% that was set beforehand. Radicals' aren't checked.", "On 16 measured polarisabilities (of hydrides, halides, three metallocenes and OsO4), ωB97M-V is off by a mean of 0.31 Å³ (3.6%), which passes the limit of 6% that was set beforehand, as do its trends. It had no case like this one, so this counts as unchecked."], "vertical_ionisation_energy_eV": {"ωB97M-V": 13.24, "PBE0-D3(BJ)": 12.99, "r²SCAN-D4": 12.73, "B2GP-PLYP-D3(BJ)": 13.14, "CCSD(T)": 13.25}, "Hartree–Fock_orbitals_[binding_eV,kinetic_eV,electrons]": [[13.7, 19.2, 2, "moved to the ionisation energy"], [17.1, 82.7, 4], [17.6, 77.0, 4], [18.3, 81.2, 2], [19.3, 72.3, 2], [42.3, 104.0, 4], [714.8, 1013.4, 4]], "BEB_cross_section_Å²": {"15 eV": 0.15, "20 eV": 0.803, "30 eV": 2.33, "50 eV": 3.79, "70 eV": 4.33, "100 eV": 4.5, "200 eV": 3.96, "500 eV": 2.54, "1000 eV": 1.6}, "its_peak": {"eV": 98, "Å²": 4.5}, "BEB_rate_coefficient_for_Maxwellian_electrons_m³_per_s": {"kT = 2 eV": {"value": 2.1e-17, "with_the_methods'_highest_and_lowest_ionisation_energies": [2.1e-17, 2.8e-17]}, "kT = 3 eV": {"value": 3e-16, "with_the_methods'_highest_and_lowest_ionisation_energies": [3e-16, 3.6e-16]}, "kT = 5 eV": {"value": 3e-15, "with_the_methods'_highest_and_lowest_ionisation_energies": [3e-15, 3.3e-15]}, "kT = 10 eV": {"value": 2.2e-14, "with_the_methods'_highest_and_lowest_ionisation_energies": [2.2e-14, 2.3e-14]}}, "on_G₀W₀'s_levels": {"G₀W₀_levels_[binding_eV,kinetic_eV,electrons,make-up]": [[13.4, 28.3, 2, "55% H 1s, 20% F 2p"], [15.3, 83.8, 4, "98% F 2p"], [15.9, 74.4, 4, "89% F 2p"], [16.5, 82.7, 2, "97% F 2p"], [17.6, 68.3, 2, "80% F 2p"], [36.7, 104.7, 4, "89% F 2s"], [673.1, 1012.9, 4, "100% F 1s", "DFT's"]], "BEB_cross_section_Å²": {"15 eV": 0.114, "20 eV": 1.04, "30 eV": 2.7, "50 eV": 4.3, "70 eV": 4.88, "100 eV": 5.06, "200 eV": 4.43, "500 eV": 2.82, "1000 eV": 1.77}, "its_peak": {"eV": 98, "Å²": 5.06}, "BEB_rate_coefficient_for_Maxwellian_electrons_m³_per_s": {"kT = 2 eV": 2.4e-17, "kT = 3 eV": 3.5e-16, "kT = 5 eV": 3.6e-15, "kT = 10 eV": 2.5e-14}, "agreement": "Its first level, at 13.37 eV, is 1% above ωB97M-V's vertical ionisation energy. Its peak is 12% above that on Hartree–Fock's levels, and its rate at kT = 3 eV is 18% above theirs."}, "in_ωB97M-V": {"dipole_moment_D": 1.42, "mean_polarisability_Å³": 3.6}, "atoms_in_ωB97X-D3(BJ)_Å": "Al 0.000 0.000 0.000; H 0.308 0.933 -1.208; F 1.150 -0.335 1.127; F -1.484 -0.685 0.190", "run_times": ["ωB97X-D3(BJ) relaxations of a neutral species, with its vibrations, and its single points in four functionals and with spin–orbit coupling, and its ions at that structure, its Hartree–Fock orbitals and its dipole in small fields, in PySCF (4 atoms): 53 s on 4 vCPUs (Intel Xeon).", "ωB97X-D3(BJ) single points of a neutral and its cation, with the neutral's Hartree–Fock orbitals and G0W0 levels, in PySCF (4 atoms): 15 s on 4 vCPUs (Intel Xeon)."]}